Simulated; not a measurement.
{"formula": "ZnAuF5", "space_group": "P-1", "property": "Seebeck coefficient against doping and temperature", "of": {"carriers": "holes"}, "method": {"name": "Boltzmann equation at a constant relaxation time, on r²SCAN's bands with spin–orbit coupling", "program": "The DFT code and BoltzTraP2 26.3.1", "known_error": "In our only tests with gaps over 1 eV in r²SCAN, on three oxides and TiCoSb, whose gaps reach 2.2 eV, it fell short of all 14 measured coefficients, typically by a third."}, "notes": ["BoltzTraP2 interpolated the bands from 479 k-points that symmetry leaves distinct, and misses further points near the edges by about 1 meV.", "Each mass is that of one parabolic band with as many holes and the same conductivity or Seebeck coefficient.", "The values without an axis are for grains of all orientations side by side. In so low a symmetry the axes are the conductivity's principal ones, which are found anew at each doping and temperature.", "While one sign of carrier conducts, the coefficient depends on how the relaxation time changes with energy, and not on its length. The second set of values has scattering in proportion to the density of states, which in doped crystals missed measurements by more, nearly always falling short, and sometimes had the wrong sign.", "Doping only moves the Fermi level in the static crystal's bands, which is crude at 10²¹ per cm³. Phonon drag and polarons are left out, and whether the crystal can be so doped or so heated isn't calculated.", "The remaining notes are on the crystal's structure and ground state.", "In our tests on compounds of Rh, Ir, Pd, Pt or Au with oxygen or a halogen, the gap in r²SCAN was typically 30 to 50% narrower than HSE06's, which may itself be too wide."], "caution": "Some of these results are doubtful; see the notes after them.", "structure": {"cell": {"a": 3.826, "b": 4.987, "c": 5.479, "alpha": 91.11, "beta": 98.07, "gamma": 109.31}, "sites": [["Zn", "1a", 0, 0, 0], ["Au", "1g", 0, 0.5, 0.5], ["F", "1d", 0.5, 0, 0], ["F", "2i", 0.1414, 0.3699, 0.8165], ["F", "2i", 0.1875, 0.2345, 0.3429]], "relaxed_in": "r²SCAN", "starting_structure": "a calculated one, made by putting other elements into a structure from the Materials Project or the Crystallography Open Database and relaxing it with the learned potential PET-OMat"}, "values": {"net_doping_per_cm3": [1e+18, 1e+19, 1e+20, 1e+21], "seebeck_coefficient_microvolt_per_K": {"300 K": [670, 473, 283, 124], "600 K": [763, 564, 367, 175], "900 K": [795, 596, 398, 200]}, "seebeck_coefficient_with_scattering_by_density_of_states_microvolt_per_K": {"300 K": [571, 374, 189, 84], "600 K": [709, 511, 318, 157], "900 K": [769, 571, 374, 188]}, "seebeck_coefficient_by_axis_microvolt_per_K": {"best conducting": {"300 K": [680, 483, 293, 133], "600 K": [773, 574, 377, 184], "900 K": [801, 603, 404, 205]}, "second": {"300 K": [650, 452, 261, 87], "600 K": [719, 521, 323, 126], "900 K": [754, 556, 357, 162]}, "third": {"300 K": [639, 442, 252, 100], "600 K": [738, 540, 343, 158], "900 K": [788, 589, 392, 197]}}, "conductivity_over_relaxation_time_1e18_per_ohm_m_s": {"300 K": [0.012, 0.12, 1.2, 11], "600 K": [0.01, 0.1, 1.0, 9.6], "900 K": [0.009, 0.09, 0.9, 8.5]}, "conductivity_over_relaxation_time_by_axis_1e18_per_ohm_m_s": {"best conducting": {"300 K": [0.026, 0.26, 2.6, 25], "600 K": [0.024, 0.24, 2.4, 23], "900 K": [0.022, 0.22, 2.2, 21]}, "second": {"300 K": [0.0064, 0.064, 0.61, 4.7], "600 K": [0.0041, 0.041, 0.4, 3.3], "900 K": [0.003, 0.03, 0.29, 2.5]}, "third": {"300 K": [0.0038, 0.038, 0.36, 2.5], "600 K": [0.0025, 0.025, 0.25, 2.1], "900 K": [0.0021, 0.021, 0.2, 1.9]}}, "fermi_level_below_the_valence_band_top_eV": {"300 K": [-0.13, -0.07, -0.01, 0.08], "600 K": [-0.33, -0.21, -0.09, 0.05], "900 K": [-0.54, -0.36, -0.18, 0.01]}, "conductivity_mass_in_electron_masses": {"300 K": [2.3, 2.3, 2.4, 2.7], "600 K": [2.7, 2.7, 2.8, 2.9], "900 K": [3.1, 3.1, 3.1, 3.3]}, "seebeck_mass_in_electron_masses": {"300 K": [3.9, 4.0, 4.1, 4.7], "600 K": [4.0, 4.0, 4.0, 3.9], "900 K": [3.4, 3.4, 3.4, 3.2]}, "highest_power_factor_over_relaxation_time_1e10_W_per_m_K2_s": {"300 K": 16, "600 K": 29, "900 K": 34}, "doping_at_that_power_factor_per_cm3": {"300 K": 8e+20, "600 K": 1e+21, "900 K": 1e+21}, "seebeck_coefficient_at_that_power_factor_microvolt_per_K": {"300 K": 138, "600 K": 175, "900 K": 200}, "gap_of_these_bands_eV": 2.17}, "ground_state": {"method": "r²SCAN", "program": "dft", "energy_above_hull_meV_per_atom": 11, "magnetic_order": "none"}, "notes_on_the_results": {"notes": ["The bands have a gap of 2.17 eV, against a gap of 2.14 eV without spin–orbit coupling.", "Within 0.3 eV of their top, the valence bands have maxima at the zone-boundary point k = (0.5, 0, 0) (one valley) and at the zone-boundary point k = (−0.5, 0.5, 0.5) (one valley, 0.05 eV lower). Here k is in the reciprocal axes of the conventional cell. Valleys with a barrier of under 15 meV between them count as one.", "The highest power factor is sought among the dopings of 10¹⁷ to 10²¹ per cm³ that give the coefficient the carriers' own sign, and leave the Fermi level within 0.5 eV of the gap. At 600 and 900 K it is still rising at one of those limits."]}, "run_times": {"this_property": ["r²SCAN+SOC single point with band energies, 2 runs (7 atoms, 90 k-points): 11 s (bands at 212 k-points) and 16 s (bands at 307 k-points) on 16 vCPUs.", "BoltzTraP2, band interpolation and Boltzmann transport (7 atoms, 6 bands, 479 irreducible k-points): 5 s on 4 vCPUs (AMD EPYC).", "BoltzTraP2, band interpolation and search for valleys (7 atoms, 6 bands, 479 irreducible k-points): 2 s on 4 vCPUs (Intel Xeon).", "Together these used 7.7 vCPU-minutes."]}}